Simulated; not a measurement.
{"formula": "YAu4Sn2", "space_group": "R-3m", "property": "Mössbauer parameters", "of": {"nucleus": "197Au"}, "method": {"name": "r²SCAN", "program": "dft", "known_error": "Those of linear gold(I) were 11 to 38% too small, and those of square-planar gold(III) up to 1.9 mm/s off, most of all where the measured one is near zero."}, "notes": ["Spin–orbit coupling is left out, which can move the gradients at and beside Au and Sn. In our tests it moved some heavy elements' by next to nothing, and Bi's in Bi₂Se₃ by over half.", "The line was fitted to shifts from −1.47 to +2.45 mm/s, so one outside that range may be further off."], "values": {"sites": {"Au1": {"isomer_shift_mm_per_s": null, "quadrupole_splitting_mm_per_s": -0.5, "Vzz_1e21_V_per_m2": -4.69, "asymmetry": 0, "Vzz_axis": "along c (towards a neighbouring Sn)"}, "Au2": {"isomer_shift_mm_per_s": null, "quadrupole_splitting_mm_per_s": 1.99, "Vzz_1e21_V_per_m2": 18.8, "asymmetry": 0, "Vzz_axis": "along c"}}}, "structure": {"cell": {"a": 4.616, "c": 25.097}, "sites": [["Y", "3a", 0, 0, 0], ["Au", "6c", 0, 0, 0.1346], ["Au", "6c", 0, 0, 0.3936], ["Sn", "6c", 0, 0, 0.2438]], "relaxed_in": "r²SCAN", "starting_structure": "a calculated one from the Alexandria database"}, "ground_state": {"method": "r²SCAN", "program": "dft", "energy_above_hull_meV_per_atom": 91, "magnetic_order": "none"}, "notes_on_the_results": {"notes": ["The parameters are for atoms at rest. Velocities are for the γ ray of 77.3 keV. The splitting has the sign of eQVzz, for the ground level's tabulated quadrupole moment Q of +547 mb (Stone, IAEA, INDC(NDS)-0833, 2021). A site's number counts its element's sites in the structure's order.", "At Au1 the isomer shift comes out as +1.54 mm/s.", "At Au2 the isomer shift comes out as +4.93 mm/s.", "By Löwdin's projections in the DFT code, Au1's d orbitals hold 9.72 electrons, and dxy + dx²−y² − (dxz + dyz)/2 − dz² is +0.05, with z along the axis of Vzz; Au2's d orbitals hold 9.65 electrons, and dxy + dx²−y² − (dxz + dyz)/2 − dz² is −0.08, with z along the axis of Vzz. These counts move charge from anions to cations, so they compare only between sites with like neighbours, and to about 0.03 electron. A positive imbalance makes Vzz more positive, but uneven p orbitals, which aren't counted, often outweigh it.", "The isomer shift is against a source in Pt, from the density at the nucleus by a straight line that is fitted to the measured shifts of 12 sites. It misses those by nearly a fifth of their range, so the shift isn't given as a value."]}, "run_times": {"this_property": ["r²SCAN single point with electric field gradients (7 atoms, 2,916 k-points): 69 s on 4 vCPUs (Intel Xeon).", "r²SCAN single point with electric field gradients on a coarser k-mesh as a check (7 atoms, 1,372 k-points): 2.2 min on 4 vCPUs (Intel Xeon).", "r²SCAN single point (7 atoms, 578 k-points): 30 s on 4 vCPUs (Intel Xeon).", "Together these used 15 vCPU-minutes."]}}